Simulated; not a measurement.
{"material": "amorphous Ta₄₆Zr₃₀Hf₂₄ oxide", "family": "amorphous high-κ oxides", "design": {"base": "Ta", "second": "Zr", "second_percent": 30, "third": "Hf", "third_percent": 24, "fourth": null, "fourth_percent": 0, "nitrogen": 0}, "nominal_atomic_percent": {"Hf": 7.43, "O": 69.04, "Ta": 14.24, "Zr": 9.29}, "method": "One cell of this glass, which learned potentials quenched from the melt and DFT then relaxed. One cell's values scatter about the glass's. Springs kept the hot anions from pairing. So fast a quench leaves more disorder than a real glass has, and the composition may really crystallise or unmix. VASP then calculated the cells in r²SCAN+rVV10 at one k-point, without spin. A cell counts as relaxed if no force is over 0.15 eV/Å. A learned potential proposes how the ions follow a strain or a field, and directions in which it slides are pinned. That can leave one cell's modulus a fifth too high. The moduli are Voigt's averages, an upper bound. Neighbours are counted within 1.32 times the cation's usual distance to its three nearest anions, and their means are over the cations. The mean bond length averages each kind of bond's median. The formation energy is from the elements' crystals and molecules, whose runs had their own cutoff and k-meshes, with no correction. The electrons' responses are plain r²SCAN's. The spectrum is of independent electrons on a finer mesh, with the empty bands raised by HSE06's shift. Tauc's line is fitted where α is 30,000 to 200,000 per cm, and no gap is given where it ends well below the cells' lowest transitions. The index is at 633 nm, from ε∞ in a finite field, with that spectrum's dispersion.", "check_against_measurements": {"summary": "Against measurements on dense films and bulk glasses of oxides and oxynitrides, this method's mean error, and its root-mean-square error in a change, were: density 1% low and 5% (45 cases); Young's modulus 18% low and 21% (29 cases); index 1% high and 3% (34 cases); dielectric constant κ 3% low and 37% (76 cases); Tauc gap 13% low and 23% (31 cases, and 1 with no value). Over amorphous materials of all sorts, they were 1% high and 2% for 50 bond lengths, and 1% high and 13% for 53 coordination numbers. No formation energy or thermal conductivity was compared.", "properties": {"density": {"bar": "met", "least_change_taken_as_resolved": "12%"}, "Young's modulus": {"bar": "missed, with an error in a change of 21% (23% among films), against a bar of 11% and 64% for predicting no change", "least_change_taken_as_resolved": "26%"}, "refractive index": {"bar": "missed, with an error in a change of 4.1% among films, against a bar of 3.5% and 19% for predicting no change", "least_change_taken_as_resolved": "7%"}, "dielectric constant κ": {"bar": "missed, with an error in a change of 37% (45% among films), against a bar of 15% and 90% for predicting no change", "least_change_taken_as_resolved": "57%"}, "Tauc gap": {"bar": "missed, with an error in a change of 23%, against a bar of 9% and 39% for predicting no change", "least_change_taken_as_resolved": "26%"}, "mean bond length": {"bar": "missed, with an error in a change of 2.7% among films, against a bar of 2% and 22% for predicting no change", "least_change_taken_as_resolved": "4%"}, "mean coordination number": {"bar": "missed, with an error in a change of 13% (15% among films), against a bar of 10% and 69% for predicting no change", "least_change_taken_as_resolved": "17%"}}}, "known_limit": "In the comparison with measurements, five of nine films with much La or Zr had a calculated κ of 1.6 to 1.8 times the measured one, though two of LaLuO₃ had a third too little. So a rise in κ that comes from adding either may not be real.", "atoms_in_the_cell": {"Hf": 8, "O": 69, "Ta": 14, "Zr": 9}, "density_g_per_cm3": 7.758, "youngs_modulus_gpa": 136.906, "mean_coordination": 6.419, "mean_bond_length_angstrom": 2.071, "formation_energy_ev_per_atom": -3.374, "bulk_modulus_gpa": 114.788, "shear_modulus_gpa": 52.607, "failures": [], "structure_from_the_learned_potential": {"cubic_cell_side_angstrom": 10.9, "positions_angstrom": {"Hf": [[4.105, 8.281, 10.147], [7.052, 7.612, 0.957], [2.16, 4.568, 10.398], [6.648, 7.353, 4.248], [4.713, 2.903, 1.268], [7.713, 1.267, 2.693], [0.07, 2.585, 0.846], [0.968, 4.879, 5.64]], "O": [[1.946, 2.964, 5.838], [3.605, 0.618, 4.544], [8.557, 8.148, 4.203], [1.226, 4.293, 1.31], [5.22, 7.299, 0.47], [8.867, 7.935, 10.373], [10.356, 9.723, 1.445], [3.785, 1.583, 7.206], [3.668, 6.209, 3.821], [0.608, 7.922, 10.791], [2.197, 9.067, 6.281], [4.923, 7.339, 5.755], [7.112, 7.244, 7.67], [3.525, 8.985, 3.948], [6.467, 3.941, 1.679], [5.426, 4.873, 7.783], [7.327, 6.543, 2.56], [9.842, 2.24, 8.13], [8.301, 0.536, 9.808], [1.258, 6.864, 4.864], [3.098, 4.089, 8.607], [3.806, 3.499, 3.032], [0.498, 9.058, 3.614], [9.98, 5.639, 4.92], [0.943, 0.863, 0.094], [2.613, 9.647, 10.137], [0.92, 0.781, 4.815], [9.022, 0.022, 3.765], [0.239, 4.21, 7.408], [5.839, 8.632, 2.854], [5.765, 9.294, 9.391], [10.276, 3.152, 5.172], [9.289, 3.678, 0.158], [0.303, 5.556, 9.867], [7.385, 5.631, 5.364], [7.59, 10.011, 7.638], [7.34, 5.893, 10.662], [4.622, 9.972, 6.894], [10.201, 8.711, 5.92], [7.983, 3.486, 6.533], [1.527, 0.282, 7.444], [6.459, 1.487, 1.051], [6.211, 1.468, 8.635], [9.996, 0.086, 6.78], [1.038, 1.888, 2.531], [6.091, 0.284, 3.384], [3.761, 1.088, 1.952], [7.492, 9.705, 0.722], [0.638, 7.599, 7.866], [10.397, 9.438, 8.938], [4.491, 7.618, 8.216], [9.277, 5.854, 8.383], [0.643, 3.165, 9.866], [7.687, 0.959, 5.854], [7.941, 3.02, 3.591], [4.31, 0.711, 10.028], [2.704, 5.861, 6.501], [6.699, 9.01, 5.541], [9.513, 1.343, 1.661], [2.044, 10.015, 1.848], [3.727, 4.821, 0.919], [1.56, 4.335, 3.796], [3.094, 2.594, 10.768], [3.008, 6.39, 9.695], [2.27, 6.98, 1.809], [7.96, 3.776, 8.971], [5.597, 3.483, 10.262], [4.599, 9.886, 0.92], [10.518, 7.062, 2.407]], "Ta": [[3.212, 0.058, 6.321], [3.813, 5.816, 7.998], [3.172, 7.576, 5.1], [0.434, 9.487, 7.246], [2.72, 5.195, 2.505], [10.348, 7.499, 4.221], [8.623, 4.101, 4.921], [2.728, 0.297, 0.331], [4.635, 10.169, 2.82], [0.96, 8.338, 1.681], [10.019, 4.036, 8.986], [10.417, 7.244, 9.35], [7.33, 4.122, 0.043], [6.109, 8.797, 7.43]], "Zr": [[0.006, 0.143, 3.007], [0.301, 1.875, 6.559], [4.385, 2.418, 8.934], [8.452, 10.04, 5.562], [6.313, 0.127, 10.394], [7.998, 1.312, 7.763], [7.373, 5.292, 7.532], [9.327, 9.939, 10.667], [2.395, 2.255, 3.964]]}}, "structure_relaxed_by_dft": {"cubic_cell_side_angstrom": 10.8, "positions_angstrom": {"Hf": [[4.046, 8.18, 10.313], [7.022, 7.703, 0.644], [2.126, 4.568, 10.219], [6.646, 7.202, 3.983], [4.739, 3.019, 1.25], [7.706, 0.972, 2.444], [0.08, 2.592, 0.864], [0.866, 4.822, 5.562]], "O": [[1.93, 3.01, 5.762], [3.809, 0.769, 4.48], [8.442, 8.149, 3.992], [1.253, 4.316, 1.285], [5.144, 7.134, 0.62], [8.724, 8.089, 10.246], [10.484, 9.668, 1.445], [3.622, 1.495, 7.045], [3.655, 6.308, 3.83], [0.511, 7.682, 10.689], [2.064, 8.905, 6.403], [4.578, 7.043, 6.191], [7.055, 7.101, 7.569], [3.529, 9.153, 4.479], [6.438, 4.105, 1.626], [5.37, 4.778, 7.678], [7.414, 6.685, 2.255], [9.767, 2.116, 8.119], [8.132, 0.557, 9.654], [1.156, 6.788, 4.845], [3.095, 4.08, 8.486], [3.873, 3.65, 3.036], [0.678, 8.911, 3.565], [9.814, 5.532, 4.692], [1.014, 0.854, 0.192], [2.337, 9.286, 10.729], [1.261, 0.642, 4.863], [9.077, 0.026, 3.729], [0.192, 4.056, 7.303], [5.449, 8.469, 2.979], [5.974, 9.01, 9.65], [10.197, 3.025, 5.044], [9.19, 3.674, 0.121], [0.265, 5.449, 9.691], [7.228, 5.474, 5.113], [7.489, 9.889, 7.538], [7.259, 5.918, 10.339], [4.549, 9.854, 6.951], [10.018, 8.65, 5.764], [7.932, 3.37, 6.353], [1.473, 0.255, 7.395], [6.347, 1.568, 0.988], [6.047, 1.402, 8.528], [9.838, 0.147, 6.595], [0.986, 1.957, 2.624], [6.125, 0.151, 3.353], [3.778, 1.27, 1.989], [7.548, 9.888, 0.975], [0.397, 7.512, 7.736], [10.33, 9.485, 8.921], [4.527, 7.633, 8.424], [9.126, 5.718, 8.298], [0.666, 3.081, 9.793], [7.454, 0.899, 5.752], [7.975, 2.792, 3.34], [4.07, 0.412, 9.729], [2.464, 5.82, 6.546], [6.542, 8.681, 5.503], [9.459, 1.174, 1.36], [2.271, 10.132, 2.196], [3.687, 4.81, 0.832], [1.599, 4.378, 3.744], [3.147, 2.488, 10.648], [2.937, 6.372, 9.573], [2.484, 7.036, 1.714], [7.848, 3.626, 8.8], [5.523, 3.468, 10.113], [4.602, 9.917, 0.981], [10.62, 7.017, 2.273]], "Ta": [[3.119, 10.716, 6.119], [3.833, 5.879, 7.861], [3.005, 7.446, 5.209], [0.291, 9.433, 7.167], [2.733, 5.229, 2.447], [10.243, 7.436, 4.025], [8.54, 3.928, 4.687], [2.823, 0.403, 0.465], [4.497, 10.121, 2.976], [1.199, 8.417, 1.509], [9.894, 3.943, 8.903], [10.211, 7.176, 9.278], [7.228, 4.151, 10.748], [6.029, 8.657, 7.416]], "Zr": [[0.188, 0.1, 3.093], [0.347, 1.868, 6.577], [4.235, 2.32, 8.75], [8.236, 9.909, 5.442], [6.185, 0.136, 10.289], [7.862, 1.345, 7.629], [7.282, 5.168, 7.334], [9.345, 10.112, 10.638], [2.498, 2.327, 3.941]]}}, "run_times": ["melt and quench on the learned potential PET-MAD-S 1.6 (with VASP's single points, to correct its pressure), 6 runs (97 to 100 atoms): 3,541 to 6,273 s each on 4 vCPUs (AMD EPYC, Intel Xeon).", "r²SCAN+rVV10 relaxation in VASP, 6 runs (97 to 100 atoms): 286 to 1,361 s each on 16 vCPUs (AMD EPYC, Intel Xeon).", "r²SCAN response to a field in VASP, 4 runs (97 to 100 atoms): 982 to 2,648 s each on 16 vCPUs (AMD EPYC).", "r²SCAN+rVV10 force constants in VASP, 4 runs (97 to 100 atoms): 440 to 673 s each on 16 vCPUs (AMD EPYC, Intel Xeon).", "r²SCAN+rVV10 elastic constants in VASP, 6 runs (97 to 100 atoms): 625 to 1,373 s each on 16 vCPUs (AMD EPYC, Intel Xeon).", "HSE06 levels in VASP, 4 runs (97 to 100 atoms): 230 to 349 s each on 16 vCPUs (AMD EPYC, Intel Xeon).", "r²SCAN optical spectrum in VASP, 4 runs (97 to 100 atoms): 474 to 812 s each on 16 vCPUs (AMD EPYC, Intel Xeon)."]}